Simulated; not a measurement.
{"formula": "CaLaZn4", "space_group": "Imm2", "property": "electric field gradients and quadrupole couplings", "method": {"name": "r²SCAN", "program": "dft", "known_error": "In our tests on 74 crystals, 83 quadrupole couplings of various elements lay typically 10% from the measured ones, and within 25% four times in five, though small ones can be far off."}, "notes": ["The gradients are for atoms at rest. Vzz is the tensor's principal value of largest size. A coupling is the size of eQVzz/h, for the isotope's tabulated quadrupole moment Q (Stone, IAEA, INDC(NDS)-0833, 2021). A site's number counts its element's sites in the structure's order."], "caution": "Some of these results are doubtful; see the notes after them.", "values": {"sites": {"Ca": {"Vzz_1e21_V_per_m2": -1.06, "asymmetry": 0.15, "isotope": "43Ca", "quadrupole_coupling_size_MHz": 1.05, "highest_NQR_line_MHz": 0.224}, "La": {"Vzz_1e21_V_per_m2": 7.51, "asymmetry": 0.62, "Vzz_axis": "along c", "isotope": "139La", "quadrupole_coupling_size_MHz": 37.4, "highest_NQR_line_MHz": 7.68}, "Zn1": {"Vzz_1e21_V_per_m2": 3.57, "asymmetry": 0.04, "isotope": "67Zn", "quadrupole_coupling_size_MHz": 10.5, "highest_NQR_line_MHz": 3.16}, "Zn2": {"Vzz_1e21_V_per_m2": 3.98, "asymmetry": 0.51, "isotope": "67Zn", "quadrupole_coupling_size_MHz": 11.7, "highest_NQR_line_MHz": 3.37}}}, "structure": {"cell": {"a": 4.599, "b": 7.463, "c": 7.543}, "sites": [["Ca", "2a", 0, 0, 0], ["La", "2b", 0, 0.5, 0.081], ["Zn", "4d", 0, 0.1906, 0.3701], ["Zn", "4d", 0, 0.3021, 0.6999]], "relaxed_in": "r²SCAN", "starting_structure": "a calculated one from the Open Quantum Materials Database"}, "ground_state": {"method": "r²SCAN", "program": "dft", "energy_above_hull_meV_per_atom": 0, "magnetic_order": "none"}, "notes_on_the_results": {"notes": ["At Ca, Zn1 and Zn2, a coarser mesh of k-points may change the gradient by up to a quarter, or by 0.04 × 10²¹ V/m² where it is small."]}, "run_times": {"this_property": ["r²SCAN single point with electric field gradients (6 atoms, 3,072 k-points): 30 s on 16 vCPUs (AMD EPYC).", "r²SCAN single point with electric field gradients (6 atoms, 1,440 k-points): 46 s on 4 vCPUs (AMD EPYC).", "Together these used 11 vCPU-minutes."]}}